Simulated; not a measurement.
{"subject": "A step of wet etching: the Si–N bond of Si(NHSiH₃)(OSiH₃)(OH)–NHSiH₃, attacked in water by F⁻, with 3 further water molecules", "context": "The cluster is a free molecule that stands for one site of silicon oxynitride, with no lattice to hold it. The etchant is met in ammonium fluoride and buffered HF. Clusters and etchants are crossed systematically, so this needn't be a workable etch, and one step's rate isn't a film's etch rate.", "cluster_smiles": "O[Si:1](N[SiH3])(O[SiH3])[NH:2][SiH3]", "etchant_smiles": "[F-:3]", "numbered_atoms": "1 is the centre, 2 leaves it, and 3 or an atom like it attacks. Protons on N, O, S and halogens are free to move, so the names are of the starting forms.", "total_charge": -1, "method": {"search": "A learned potential (OrbMol-v2), with a correction for the solvent that we fitted to DFT, searched at random for the complexes, intermediates and saddles, with protons passing directly or by way of the other molecules. It kept only paths on which the named etchant breaks the named bond, though a water may bind the centre too, and which leave the cluster's other bonds whole. So an attack by another of the molecules, on another bond or on a capping group may be faster. Most of that search ran on a quicker network that we taught to copy the potential, which then refined the lowest. All structures are closed shells, so no path by way of radicals, or of the solid's own electrons and holes, was searched.", "structures_and_vibrations": "B3LYP-D4 in PySCF, in a C-PCM continuum of water with SMD's radii (but at least 2 Å for metals), then converged the lowest candidates, followed each saddle downhill to both its ends by relaxations in short steps, and gave the vibrations, by differences of its forces. Its basis is def2-SVP on H to F, and def2-TZVP on heavier atoms without the main groups' f functions, with diffuse functions on N, chalcogens and halogens. Every structure, vibration and energy here is from DFT or beyond. ", "energies": "Final energies are single points by PySCF, in the def2-TZVPD basis with density fitting, in SMD's continuum of water at 25 °C, with SMD18's radii for Br and I and at least 2 Å for each metal. Elements past Kr have def2's scalar-relativistic core potentials, and there is no other relativity, no spin–orbit coupling and no counterpoise correction. The second continuum is C-PCM, with 1.2 times the van der Waals radii (1.32 Å for H, and at least 2.4 Å for metals) and no surface tensions. The values in a vacuum are on the same structures. There most ions with two or more negative charges don't bind their last electrons, which only the basis holds in. CCSD(T) is a composite estimate of its basis limit in a vacuum, with ωB97M-V's solvation energy added: Hartree–Fock in quadruple zeta, MP2's correlation extrapolated from triple and quadruple zeta (both by PySCF), and Psi4's DLPNO-CCSD(T) less its local MP2 in triple zeta, with its normal cut-offs, but for a tight one on pairs and looser ones on triples. The bases are jun-cc-pV(n+d)Z for H, B to F and Al to Cl, cc-pwCVnZ for the d block, and aug-cc-pwCVnZ less its highest diffuse shell for the heavier p block, with core potentials from Cu on. The d block's outer cores and the heavier p block's d shells are correlated, and other cores are frozen. On 14 small reactions of ours, the local approximation was 0.014 eV (0.6% of their mean size) from canonical CCSD(T) on average, and at most 0.04 eV (3%), and bound every complex a little too weakly.", "charges_and_bond_orders": "Charges, Wiberg's bond orders (both in intrinsic atomic orbitals) and frontier levels are ωB97M-V's in SMD. Atoms are numbered by their lines in that point's own structure, and angles are in degrees.", "free_energies": "A free energy adds to each method's energy the zero-point and thermal terms of a rigid rotor and harmonic oscillator, with Grimme's free-rotor entropy for soft modes, at 1 mol/L. Each state is the lowest arrangement that was found for it, with no symmetry number or entropy of conformers, so values are for one bond. Changes of conformer and of hydrogen bonds, the moves of protons away from an intermediate's centre or within the reactants' and products' complexes, and a metal's uptake of water are all taken to be fast.", "barriers_and_rates": "The barrier is the largest rise in free energy along the path, from the separate reactants, their complex, or any intermediate that is reached before that rise's top. B3LYP-D4, with estimated thermal terms, judges which minima off the path are so reached. But where such a minimum seemed deep enough to raise the barrier, and its way in lay within about 30 kJ/mol of that top, ωB97M-V at 25 °C settles it for all methods. Every method's barrier is along the path that is lowest by ωB97M-V, which needn't be its own lowest. Rates are Eyring's, with no tunnelling or recrossing. The continuum is that of pure water at 25 °C at every temperature, which is a rough stand-in for a hot or concentrated bath, and its own entropy is counted in the energy. Bringing molecules together costs a gas's entropy here, so a barrier from the separate reactants probably grows too fast with temperature, by roughly 15 kJ/mol in 100 K, and these rates give no reliable activation energy."}, "known_errors": "These calculations missed their check against measurements, in every method. On 31 measured rates of molecules in water, ωB97M-V's barriers are 13 kJ/mol (17%) off on average, which is over a hundredfold in rate. It orders 49 of 53 clearly different pairs of molecules' rates rightly, but its differences are about as far off as the measured ones are large. Against 19 etch rates of Si, Ge and their compounds, each taken as one site's barrier, it's 27 kJ/mol (30%) off, and orders only 16 of 21 clear pairs rightly, so it doesn't predict selectivities. Its 22 activation energies are 30 kJ/mol (51%) too low on average. No molecule tested an oxidation, fluoride's attack on Si, or any bond of Si or Ge but Si–O, and nothing tested HfO₂, ZrO₂, a low-k film or any III–V compound but AlN. For Si–N bonds, ωB97M-V's barriers are 38 kJ/mol (40%) too low on average against six etch rates of silicon nitride, and they wrongly make it faster than silica in dilute HF. In our own tests, three new searches in place of the one, with an earlier and less thorough way of following them up, moved 102 barriers by 4 kJ/mol (6%) on average, 13 of them by over 10, and by at most 26. Converging and vibrating the structures again in a triple-zeta basis on every atom moved 21 smaller cases' barriers by 1.2 kJ/mol (1.4%) on average, and by at most 4. The forces leave out the grid's response. Adding it, on a finer grid, moved 34 structures' free energies by 0.3 kJ/mol on average (0.4% of a typical barrier), and by at most 3.", "separate_reactants": {"about": "The zero of every level is the cluster alone at 1 mol/L, and the etchant together with its waters at 1 mol/L, each in the continuum.", "cluster": {"centre": "Si2", "centre's_charge": 1.85, "centre's_neighbours": [{"atoms": "Si2–N5", "group": "NH(Si), which leaves", "length_ang": 1.708, "bond_order": 0.77, "charge": -1.2, "hydrogen_bonds_accepted": 0}, {"atoms": "Si2–O1", "group": "OH", "length_ang": 1.646, "bond_order": 0.75, "charge": -0.9, "hydrogen_bonds_accepted": 0, "angle_from_the_leaving_atom": 115}, {"atoms": "Si2–N3", "group": "NH(Si)", "length_ang": 1.704, "bond_order": 0.78, "charge": -1.2, "hydrogen_bonds_accepted": 0, "angle_from_the_leaving_atom": 110}, {"atoms": "Si2–O7", "group": "O(Si)", "length_ang": 1.642, "bond_order": 0.69, "charge": -1.02, "hydrogen_bonds_accepted": 0, "angle_from_the_leaving_atom": 104}], "highest_filled_eV": -9.837, "lowest_empty_eV": 0.784}, "etchant_with_its_waters": {"molecules": "F⁻ + 3 H₂O", "highest_filled_eV": -11.043, "imaginary_modes_counted_as_real_per_cm": ["44i"]}}, "mechanism": "associative: the centre takes a new group, and the bond breaks afterwards", "lowest_path_found": [{"point": "the reactants' complex", "molecules": "Si₄H₁₂N₂O₂ + F⁻ + 3 H₂O", "free_energy_at_25_C_kJ_per_mol": {"ωB97M-V": 24.5, "PBE0-D3(BJ)": 19.7, "r²SCAN-D4": 15.2, "LC-ωPBE-D3(BJ)": 28.3, "ωB97M-V in C-PCM": 20.4}, "energy_without_thermal_terms_by_ωB97M-V_kJ_per_mol": -53.6, "centre": "Si2", "centre's_charge": 1.83, "centre's_neighbours": [{"atoms": "Si2–N7", "group": "NH(Si), which leaves", "length_ang": 1.727, "bond_order": 0.74, "charge": -1.19, "hydrogen_bonds_accepted": 1}, {"atoms": "Si2–O1", "group": "OH", "length_ang": 1.627, "bond_order": 0.8, "charge": -0.94, "hydrogen_bonds_accepted": 0, "angle_from_the_leaving_atom": 110}, {"atoms": "Si2–N3", "group": "NH(Si)", "length_ang": 1.708, "bond_order": 0.76, "charge": -1.21, "hydrogen_bonds_accepted": 0, "angle_from_the_leaving_atom": 107}, {"atoms": "Si2–O5", "group": "O(Si)", "length_ang": 1.642, "bond_order": 0.7, "charge": -1.01, "hydrogen_bonds_accepted": 0, "angle_from_the_leaving_atom": 112}]}, {"point": "saddle 1", "what": "Between the two ends of its descents, Si2–F9 forms.", "unstable_mode_per_cm": "91i", "that_mode_mostly_changes": ["Si2–F9"], "free_energy_at_25_C_kJ_per_mol": {"ωB97M-V": 40.8, "PBE0-D3(BJ)": 46.5, "r²SCAN-D4": 37.3, "LC-ωPBE-D3(BJ)": 48.1, "ωB97M-V in C-PCM": 42.9}, "energy_without_thermal_terms_by_ωB97M-V_kJ_per_mol": -32.1, "centre": "Si2", "centre's_charge": 1.82, "centre's_neighbours": [{"atoms": "Si2–N7", "group": "NH(Si), which leaves", "length_ang": 1.727, "bond_order": 0.73, "charge": -1.18, "hydrogen_bonds_accepted": 1}, {"atoms": "Si2–O1", "group": "OH", "length_ang": 1.657, "bond_order": 0.73, "charge": -0.91, "hydrogen_bonds_accepted": 0, "angle_from_the_leaving_atom": 116}, {"atoms": "Si2–N3", "group": "NH(Si)", "length_ang": 1.713, "bond_order": 0.77, "charge": -1.19, "hydrogen_bonds_accepted": 0, "angle_from_the_leaving_atom": 118}, {"atoms": "Si2–O5", "group": "O(Si)", "length_ang": 1.666, "bond_order": 0.64, "charge": -1.02, "hydrogen_bonds_accepted": 0, "angle_from_the_leaving_atom": 100}, {"atoms": "Si2–F9", "group": "F", "length_ang": 2.442, "bond_order": 0.14, "charge": -0.69, "hydrogen_bonds_accepted": 2, "angle_from_the_leaving_atom": 81}]}, {"point": "intermediate 1", "what": "an adduct", "molecules": "Si₄H₁₂N₂O₂F⁻ + 3 H₂O", "free_energy_at_25_C_kJ_per_mol": {"ωB97M-V": 19.5, "PBE0-D3(BJ)": 27.2, "r²SCAN-D4": 17.6, "LC-ωPBE-D3(BJ)": 29.4, "ωB97M-V in C-PCM": 16.2}, "energy_without_thermal_terms_by_ωB97M-V_kJ_per_mol": -67.1, "centre": "Si2", "centre's_charge": 1.81, "centre's_neighbours": [{"atoms": "Si2–N7", "group": "NH(Si), which leaves", "length_ang": 1.74, "bond_order": 0.73, "charge": -1.18, "hydrogen_bonds_accepted": 0}, {"atoms": "Si2–O1", "group": "OH", "length_ang": 1.71, "bond_order": 0.64, "charge": -0.88, "hydrogen_bonds_accepted": 1, "angle_from_the_leaving_atom": 118}, {"atoms": "Si2–N3", "group": "NH(Si)", "length_ang": 1.741, "bond_order": 0.74, "charge": -1.18, "hydrogen_bonds_accepted": 0, "angle_from_the_leaving_atom": 123}, {"atoms": "Si2–O5", "group": "O(Si)", "length_ang": 1.761, "bond_order": 0.51, "charge": -1.02, "hydrogen_bonds_accepted": 0, "angle_from_the_leaving_atom": 90}, {"atoms": "Si2–F9", "group": "F", "length_ang": 1.788, "bond_order": 0.43, "charge": -0.64, "hydrogen_bonds_accepted": 1, "angle_from_the_leaving_atom": 90}]}, {"point": "saddle 2", "what": "Between the two ends of its descents, H21 moves from O12 to N7.", "unstable_mode_per_cm": "952i", "that_mode_mostly_changes": ["O12–H21", "N7–H21"], "free_energy_at_25_C_kJ_per_mol": {"ωB97M-V": 67.2, "PBE0-D3(BJ)": 65.7, "r²SCAN-D4": 50.8, "LC-ωPBE-D3(BJ)": 73.3, "ωB97M-V in C-PCM": 63.1}, "energy_without_thermal_terms_by_ωB97M-V_kJ_per_mol": -12.2, "centre": "Si2", "centre's_charge": 1.82, "centre's_neighbours": [{"atoms": "Si2–N7", "group": "NH₂(Si), which leaves", "length_ang": 1.928, "bond_order": 0.49, "charge": -1.05, "hydrogen_bonds_accepted": 0}, {"atoms": "Si2–O1", "group": "OH", "length_ang": 1.681, "bond_order": 0.7, "charge": -0.91, "hydrogen_bonds_accepted": 1, "angle_from_the_leaving_atom": 93}, {"atoms": "Si2–N3", "group": "NH(Si)", "length_ang": 1.735, "bond_order": 0.76, "charge": -1.18, "hydrogen_bonds_accepted": 0, "angle_from_the_leaving_atom": 93}, {"atoms": "Si2–O5", "group": "O(Si)", "length_ang": 1.682, "bond_order": 0.63, "charge": -1.01, "hydrogen_bonds_accepted": 0, "angle_from_the_leaving_atom": 87}, {"atoms": "Si2–F9", "group": "F", "length_ang": 1.747, "bond_order": 0.45, "charge": -0.63, "hydrogen_bonds_accepted": 0, "angle_from_the_leaving_atom": 178}], "other_changing_bonds": [{"atoms": "N7–H21", "length_ang": 1.242, "bond_order": 0.48}, {"atoms": "O12–H21", "length_ang": 1.274, "bond_order": 0.38}]}, {"point": "intermediate 2", "what": "an adduct", "molecules": "Si₄H₁₃N₂O₂F + OH⁻ + 2 H₂O", "free_energy_at_25_C_kJ_per_mol": {"ωB97M-V": 61.2, "PBE0-D3(BJ)": 63.1, "r²SCAN-D4": 48.9, "LC-ωPBE-D3(BJ)": 68.9, "ωB97M-V in C-PCM": 57.2}, "energy_without_thermal_terms_by_ωB97M-V_kJ_per_mol": -20.7, "note": "It's the same molecule as intermediate 3, but for its conformer and any protons away from the centre, with a like group named as the one that leaves. So no saddle need be crossed between them.", "centre": "Si2", "centre's_charge": 1.83, "centre's_neighbours": [{"atoms": "Si2–N7", "group": "NH₂(Si), which leaves", "length_ang": 2.017, "bond_order": 0.4, "charge": -0.95, "hydrogen_bonds_accepted": 0}, {"atoms": "Si2–O1", "group": "OH", "length_ang": 1.645, "bond_order": 0.78, "charge": -0.96, "hydrogen_bonds_accepted": 0, "angle_from_the_leaving_atom": 92}, {"atoms": "Si2–N3", "group": "NH(Si)", "length_ang": 1.733, "bond_order": 0.74, "charge": -1.19, "hydrogen_bonds_accepted": 0, "angle_from_the_leaving_atom": 90}, {"atoms": "Si2–O5", "group": "O(Si)", "length_ang": 1.68, "bond_order": 0.64, "charge": -1.02, "hydrogen_bonds_accepted": 0, "angle_from_the_leaving_atom": 85}, {"atoms": "Si2–F9", "group": "F", "length_ang": 1.73, "bond_order": 0.47, "charge": -0.63, "hydrogen_bonds_accepted": 0, "angle_from_the_leaving_atom": 175}]}, {"point": "saddle 3", "what": "Between the two ends of its descents, Si2–N7 breaks and H13 moves from O1 to O12.", "unstable_mode_per_cm": "681i", "that_mode_mostly_changes": ["O12–H13", "O1–H13"], "free_energy_at_25_C_kJ_per_mol": {"ωB97M-V": 61.5, "PBE0-D3(BJ)": 61.4, "r²SCAN-D4": 46.4, "LC-ωPBE-D3(BJ)": 68.8, "ωB97M-V in C-PCM": 57.7}, "energy_without_thermal_terms_by_ωB97M-V_kJ_per_mol": -12.0, "centre": "Si2", "centre's_charge": 1.82, "centre's_neighbours": [{"atoms": "Si2–N7", "group": "NH₂(Si), which leaves", "length_ang": 2.095, "bond_order": 0.35, "charge": -0.96, "hydrogen_bonds_accepted": 0}, {"atoms": "Si2–O1", "group": "OH", "length_ang": 1.628, "bond_order": 0.82, "charge": -0.99, "hydrogen_bonds_accepted": 1, "angle_from_the_leaving_atom": 90}, {"atoms": "Si2–N3", "group": "NH(Si)", "length_ang": 1.733, "bond_order": 0.75, "charge": -1.18, "hydrogen_bonds_accepted": 0, "angle_from_the_leaving_atom": 88}, {"atoms": "Si2–O5", "group": "O(Si)", "length_ang": 1.676, "bond_order": 0.64, "charge": -1.01, "hydrogen_bonds_accepted": 0, "angle_from_the_leaving_atom": 84}, {"atoms": "Si2–F9", "group": "F", "length_ang": 1.727, "bond_order": 0.47, "charge": -0.63, "hydrogen_bonds_accepted": 0, "angle_from_the_leaving_atom": 175}], "other_changing_bonds": [{"atoms": "O1–H13", "length_ang": 1.162, "bond_order": 0.47}, {"atoms": "O12–H13", "length_ang": 1.265, "bond_order": 0.39}]}, {"point": "the products' complex", "molecules": "Si₃H₉NO₃F⁻ + SiH₅N + 2 H₂O", "free_energy_at_25_C_kJ_per_mol": {"ωB97M-V": -1.8, "PBE0-D3(BJ)": 7.7, "r²SCAN-D4": -6.1, "LC-ωPBE-D3(BJ)": 10.6, "ωB97M-V in C-PCM": -4.7}, "energy_without_thermal_terms_by_ωB97M-V_kJ_per_mol": -83.7, "centre": "Si2", "centre's_charge": 1.85, "centre's_neighbours": [{"atoms": "Si2–N7", "group": "NH₂(Si), which leaves", "length_ang": 3.978, "bond_order": 0, "charge": -1.01, "hydrogen_bonds_accepted": 1}, {"atoms": "Si2–O1", "group": "OH", "length_ang": 1.692, "bond_order": 0.68, "charge": -0.92, "hydrogen_bonds_accepted": 0}, {"atoms": "Si2–N3", "group": "NH(Si)", "length_ang": 1.739, "bond_order": 0.73, "charge": -1.19, "hydrogen_bonds_accepted": 0}, {"atoms": "Si2–O5", "group": "O(Si)", "length_ang": 1.748, "bond_order": 0.53, "charge": -1.03, "hydrogen_bonds_accepted": 0}, {"atoms": "Si2–F9", "group": "F", "length_ang": 1.796, "bond_order": 0.42, "charge": -0.64, "hydrogen_bonds_accepted": 1}, {"atoms": "Si2–O11", "group": "OH", "length_ang": 1.682, "bond_order": 0.68, "charge": -0.9, "hydrogen_bonds_accepted": 1}]}], "barrier": {"at_25_C_kJ_per_mol": {"ωB97M-V": 67.2, "PBE0-D3(BJ)": 65.7, "r²SCAN-D4": 50.8, "LC-ωPBE-D3(BJ)": 73.3, "ωB97M-V in C-PCM": 63.1}, "range_over_the_methods_kJ_per_mol": 22.5, "that_range_as_percent_of_ωB97M-V's_barrier": 33, "by_ωB97M-V_it_runs": "from the separate reactants to saddle 2", "its_parts_by_ωB97M-V_kJ_per_mol": {"energy_in_a_vacuum": -79.2, "the_continuum": 67.0, "zero_point_energy": 10.4, "thermal_enthalpy": -9.0, "minus_T_times_entropy": 78.0}, "the_same_rise_by_the_structures'_B3LYP-D4_kJ_per_mol": 82.4}, "rates": [{"celsius": 25, "barrier_by_ωB97M-V_kJ_per_mol": 67.2, "log10_of_the_rate_per_second_with_1_mol_per_L_of_etchant": {"ωB97M-V": 1.0, "PBE0-D3(BJ)": 1.3, "r²SCAN-D4": 3.9, "LC-ωPBE-D3(BJ)": -0.1, "ωB97M-V in C-PCM": 1.7}, "log10_of_the_dilute_rate_constant_from_the_separate_reactants_by_ωB97M-V_L_per_mol_s": 1.0}, {"celsius": 80, "barrier_by_ωB97M-V_kJ_per_mol": 80.5, "log10_of_the_rate_per_second_with_1_mol_per_L_of_etchant": {"ωB97M-V": 1.0, "PBE0-D3(BJ)": 1.2, "r²SCAN-D4": 3.4, "LC-ωPBE-D3(BJ)": 0.1, "ωB97M-V in C-PCM": 1.6}}], "another_path": {"mechanism": "associative: the centre takes a new group, and the bond breaks afterwards", "points": ["the reactants' complex", "saddle 1", "intermediate 1", {"point": "saddle 4", "what": "Between the two ends of its descents, H14 moves from O10 to N3.", "unstable_mode_per_cm": "913i", "that_mode_mostly_changes": ["O10–H14", "N3–H14"], "free_energy_at_25_C_kJ_per_mol": {"ωB97M-V": 70.0, "PBE0-D3(BJ)": 69.9, "r²SCAN-D4": 53.8, "LC-ωPBE-D3(BJ)": 76.8, "ωB97M-V in C-PCM": 66.6}, "energy_without_thermal_terms_by_ωB97M-V_kJ_per_mol": -12.4, "centre": "Si2", "centre's_charge": 1.81, "centre's_neighbours": [{"atoms": "Si2–N7", "group": "NH(Si), which leaves", "length_ang": 1.733, "bond_order": 0.77, "charge": -1.17, "hydrogen_bonds_accepted": 0}, {"atoms": "Si2–O1", "group": "OH", "length_ang": 1.678, "bond_order": 0.71, "charge": -0.9, "hydrogen_bonds_accepted": 1, "angle_from_the_leaving_atom": 123}, {"atoms": "Si2–N3", "group": "NH₂(Si)", "length_ang": 1.931, "bond_order": 0.49, "charge": -1.04, "hydrogen_bonds_accepted": 0, "angle_from_the_leaving_atom": 93}, {"atoms": "Si2–O5", "group": "O(Si)", "length_ang": 1.693, "bond_order": 0.62, "charge": -1.01, "hydrogen_bonds_accepted": 1, "angle_from_the_leaving_atom": 121}, {"atoms": "Si2–F9", "group": "F", "length_ang": 1.743, "bond_order": 0.46, "charge": -0.63, "hydrogen_bonds_accepted": 0, "angle_from_the_leaving_atom": 88}], "other_changing_bonds": [{"atoms": "N3–H14", "length_ang": 1.23, "bond_order": 0.49}, {"atoms": "O10–H14", "length_ang": 1.292, "bond_order": 0.36}]}, {"point": "intermediate 3", "what": "an adduct", "molecules": "Si₄H₁₃N₂O₂F + OH⁻ + 2 H₂O", "free_energy_at_25_C_kJ_per_mol": {"ωB97M-V": 65.8, "PBE0-D3(BJ)": 66.8, "r²SCAN-D4": 53.4, "LC-ωPBE-D3(BJ)": 73.1, "ωB97M-V in C-PCM": 61.4}, "energy_without_thermal_terms_by_ωB97M-V_kJ_per_mol": -17.6, "note": "It's the same molecule as intermediate 2, but for its conformer and any protons away from the centre, with a like group named as the one that leaves. So no saddle need be crossed between them.", "centre": "Si2", "centre's_charge": 1.83, "centre's_neighbours": [{"atoms": "Si2–N7", "group": "NH(Si), which leaves", "length_ang": 1.729, "bond_order": 0.77, "charge": -1.18, "hydrogen_bonds_accepted": 0}, {"atoms": "Si2–O1", "group": "OH", "length_ang": 1.657, "bond_order": 0.74, "charge": -0.93, "hydrogen_bonds_accepted": 1, "angle_from_the_leaving_atom": 124}, {"atoms": "Si2–N3", "group": "NH₂(Si)", "length_ang": 2.024, "bond_order": 0.41, "charge": -0.97, "hydrogen_bonds_accepted": 0, "angle_from_the_leaving_atom": 90}, {"atoms": "Si2–O5", "group": "O(Si)", "length_ang": 1.674, "bond_order": 0.64, "charge": -1.01, "hydrogen_bonds_accepted": 0, "angle_from_the_leaving_atom": 120}, {"atoms": "Si2–F9", "group": "F", "length_ang": 1.725, "bond_order": 0.47, "charge": -0.63, "hydrogen_bonds_accepted": 0, "angle_from_the_leaving_atom": 90}]}, "intermediate 2", "saddle 3", "the products' complex"], "barrier_at_25_C_kJ_per_mol": {"ωB97M-V": 70.0, "PBE0-D3(BJ)": 69.9, "r²SCAN-D4": 53.8, "LC-ωPBE-D3(BJ)": 76.8, "ωB97M-V in C-PCM": 66.6}}, "net_reaction": {"about": "That bond's reaction with the neutral reagent, between separate molecules in the continuum with no explicit water, each at 1 mol/L but for water, which is pure. Against eight measured equilibria, ωB97M-V's net reactions are 28 kJ/mol (109%) too favourable for the four in which HF replaces a borate's OH, and 6 (47%) off on average for the rest. Against the NBS tables (Wagman et al., J. Phys. Chem. Ref. Data 11, Suppl. 2, 1982), ωB97M-V in SMD hydrates a lone HF 14 kJ/mol (43%) too weakly, and a water 4 kJ/mol (16%) too strongly, which by itself makes the side with HF too high.", "smiles": "F + O[Si](N[SiH3])(N[SiH3])O[SiH3] >> N[SiH3] + O[Si](F)(N[SiH3])O[SiH3]", "free_energy_at_25_C_kJ_per_mol": {"ωB97M-V": -69.6, "PBE0-D3(BJ)": -64.3, "r²SCAN-D4": -74.9, "LC-ωPBE-D3(BJ)": -61.7, "CCSD(T)": -70.7, "ωB97M-V in C-PCM": -71.9}, "energy_without_thermal_terms_by_ωB97M-V_kJ_per_mol": -60.5}, "other_saddles_or_held_points": {"about": "These are the structures' own B3LYP-D4 energies, with no thermal terms, above the reactants' complex. None is on the paths above.", "list": [{"between": ["the products' complex", "an adduct"], "is_a_saddle": true, "energy_kJ_per_mol": 41.3, "changing_bonds_ang": ["Si–N 2.27"]}, {"between": ["intermediate 1", "an adduct"], "is_a_saddle": true, "energy_kJ_per_mol": 70.9, "changing_bonds_ang": ["N–H 1.20", "O–H 1.33"]}]}, "starts_in_the_search": 9724, "series": ["Si(OH)–NHSiH₃, with NHSiH₃ or OSiH₃ on the centre, in which what changes is the number of OSiH₃ groups on the centre", "Si(NHSiH₃)(OSiH₃)(OH)–NHSiH₃ with each etchant"], "structures_ang": {"the separate cluster": ["O -0.468 2.653 0.608", "Si -0.145 1.068 0.306", "N -0.271 0.276 1.810", "Si 0.622 -1.123 2.308", "N 1.383 0.756 -0.390", "Si 1.707 -0.051 -1.890", "O -1.207 0.523 -0.821", "Si -2.342 -0.632 -1.118", "H -0.572 3.248 -0.150", "H -0.959 0.631 2.475", "H 2.027 -0.804 2.679", "H -0.058 -1.699 3.493", "H 0.669 -2.133 1.222", "H 2.202 1.099 0.114", "H 1.002 -1.356 -1.957", "H 1.283 0.743 -3.073", "H 3.171 -0.278 -1.972", "H -2.071 -1.840 -0.302", "H -2.285 -0.975 -2.557", "H -3.688 -0.106 -0.785"], "the reactants' complex": ["O 0.170 0.723 -2.033", "Si 0.396 -0.332 -0.815", "N 0.790 0.325 0.711", "Si 2.271 0.169 1.584", "O 1.703 -1.226 -1.248", "Si 2.270 -2.745 -1.507", "N -1.018 -1.299 -0.591", "Si -1.278 -2.282 0.823", "F -1.578 2.536 -1.788", "O -0.395 3.921 0.061", "O -2.972 0.980 -0.195", "O -1.446 2.084 1.908", "H -0.532 1.446 -1.950", "H 0.070 0.898 1.167", "H 3.433 0.743 0.854", "H 2.603 -1.251 1.873", "H 2.117 0.893 2.870", "H 1.150 -3.718 -1.506", "H 2.959 -2.782 -2.819", "H 3.232 -3.100 -0.437", "H -1.475 -1.635 -1.441", "H -0.030 -2.955 1.268", "H -2.289 -3.313 0.480", "H -1.780 -1.468 1.957", "H -0.826 3.421 -0.689", "H 0.553 3.746 -0.036", "H -2.459 0.155 -0.314", "H -2.535 1.610 -0.829", "H -1.043 2.801 1.368", "H -2.063 1.654 1.274"], "saddle 1": ["O 1.651 -1.583 0.194", "Si 0.514 -0.461 -0.245", "N 1.113 1.087 -0.667", "Si 0.895 1.876 -2.185", "O 0.032 -1.033 -1.734", "Si 0.453 -2.126 -2.879", "N -0.988 -0.545 0.604", "Si -2.376 -1.421 0.047", "F 1.262 0.297 1.952", "O 0.423 2.675 2.509", "O 0.424 -1.311 3.829", "O -1.788 2.345 0.820", "H 2.039 -1.350 1.053", "H 1.479 1.651 0.097", "H 1.570 1.160 -3.298", "H -0.535 2.019 -2.571", "H 1.484 3.235 -2.074", "H 0.253 -3.510 -2.381", "H 1.874 -1.960 -3.273", "H -0.411 -1.905 -4.063", "H -0.922 -0.423 1.614", "H -2.086 -2.833 -0.318", "H -2.986 -0.771 -1.139", "H -3.368 -1.423 1.152", "H 0.789 1.766 2.309", "H 1.088 3.295 2.175", "H 0.002 -2.038 3.348", "H 0.753 -0.699 3.117", "H -1.037 2.577 1.412", "H -1.598 1.411 0.594"], "intermediate 1": ["O 0.646 -0.638 -1.505", "Si -0.697 -0.561 -0.449", "N -1.793 -1.911 -0.367", "Si -1.810 -3.118 0.856", "O 0.268 -1.218 0.869", "Si 1.724 -1.902 1.093", "N -0.941 0.911 0.445", "Si -0.303 1.246 2.005", "F -1.654 0.105 -1.805", "O -1.125 2.612 -2.797", "O 0.969 3.590 -1.200", "O 2.501 1.329 -1.064", "H 0.413 -0.422 -2.419", "H -2.578 -1.911 -1.015", "H -1.975 -2.595 2.239", "H -2.983 -3.998 0.583", "H -0.609 -3.997 0.867", "H 1.782 -2.448 2.475", "H 2.833 -0.919 0.949", "H 1.989 -3.019 0.148", "H -1.504 1.641 0.016", "H -0.796 0.351 3.085", "H -0.745 2.627 2.360", "H 1.183 1.247 2.081", "H -1.318 1.720 -2.443", "H -0.404 2.956 -2.223", "H 1.540 2.789 -1.082", "H 0.629 3.787 -0.314", "H 2.902 1.164 -0.197", "H 1.858 0.587 -1.190"], "saddle 2": ["O 0.112 -1.790 0.694", "Si 0.546 -0.578 -0.386", "N 2.113 -0.494 -1.126", "Si 2.595 -1.268 -2.592", "O -0.670 0.515 -0.779", "Si -1.683 0.713 -2.052", "N 1.050 0.629 1.030", "Si 0.702 2.338 0.775", "F 0.047 -1.624 -1.694", "O -2.706 0.325 2.315", "O -2.722 -2.015 0.740", "O -0.234 -0.333 2.956", "H 0.080 -1.500 1.635", "H 2.827 0.080 -0.684", "H 1.823 -0.836 -3.786", "H 2.540 -2.752 -2.538", "H 4.016 -0.889 -2.826", "H -2.404 1.993 -1.837", "H -0.936 0.800 -3.333", "H -2.682 -0.378 -2.151", "H 0.439 0.242 2.039", "H -0.713 2.629 1.090", "H 1.549 3.108 1.727", "H 1.037 2.803 -0.592", "H 2.030 0.495 1.301", "H -2.612 1.107 1.751", "H -2.828 -1.189 1.263", "H -1.751 -2.069 0.621", "H 0.208 -0.192 3.805", "H -1.773 0.128 2.633"], "intermediate 2": ["O -1.354 1.205 -0.655", "Si 0.160 0.920 -0.076", "N 1.464 0.416 -1.099", "Si 2.627 1.449 -1.848", "O 0.386 1.051 1.584", "Si 1.089 2.173 2.554", "N -0.265 -1.010 0.328", "Si 0.812 -1.806 1.514", "F 0.625 2.571 -0.302", "O -1.053 -2.170 -2.330", "O -2.955 -0.724 -1.327", "O -3.133 -1.177 1.208", "H -1.983 0.449 -0.915", "H 1.572 -0.571 -1.318", "H 2.045 2.412 -2.820", "H 3.560 0.567 -2.601", "H 3.436 2.231 -0.878", "H 0.307 3.435 2.598", "H 1.133 1.598 3.921", "H 2.475 2.478 2.122", "H -0.345 -1.543 -0.556", "H 0.804 -3.261 1.227", "H 2.189 -1.294 1.377", "H 0.275 -1.572 2.869", "H -0.567 -1.614 -2.957", "H -1.845 -1.603 -2.030", "H -3.187 -1.035 0.201", "H -3.711 -0.433 -1.856", "H -1.224 -1.031 0.720", "H -3.338 -2.113 1.347"], "saddle 3": ["O -1.303 -0.843 0.071", "Si -0.167 -0.038 -0.772", "N 1.392 -0.698 -1.141", "Si 1.839 -1.463 -2.623", "O -0.469 1.578 -1.099", "Si -0.823 2.435 -2.452", "N 0.633 0.699 1.018", "Si 1.411 2.298 0.907", "F -0.738 -0.534 -2.325", "O -1.346 -2.174 3.739", "O -0.454 -3.191 1.240", "O -1.824 -0.035 2.297", "H -1.603 -0.455 1.125", "H 2.132 -0.656 -0.445", "H 1.730 -0.574 -3.809", "H 1.069 -2.699 -2.922", "H 3.269 -1.853 -2.488", "H -0.758 3.872 -2.089", "H 0.158 2.172 -3.535", "H -2.187 2.133 -2.953", "H -0.187 0.728 1.654", "H 0.375 3.345 0.980", "H 2.331 2.449 2.064", "H 2.204 2.387 -0.336", "H 1.252 -0.004 1.436", "H -2.181 -2.578 4.015", "H -0.727 -2.969 2.157", "H -0.729 -2.389 0.732", "H -2.690 0.396 2.316", "H -1.608 -1.336 3.239"], "the products' complex": ["O 1.808 2.229 0.483", "Si 0.526 1.267 -0.057", "N 0.287 0.880 -1.735", "Si 0.958 -0.490 -2.530", "O 1.473 -0.189 0.141", "Si 2.851 -0.632 0.868", "N -0.535 -1.661 2.418", "Si -0.791 -2.889 1.209", "F -0.422 2.772 -0.307", "O -3.227 0.691 0.237", "O -0.614 0.837 1.103", "O -2.811 2.921 -1.504", "H 1.589 3.171 0.498", "H -0.268 1.515 -2.303", "H 0.470 -1.804 -2.036", "H 0.537 -0.394 -3.960", "H 2.445 -0.543 -2.534", "H 4.050 0.038 0.293", "H 2.835 -0.347 2.330", "H 3.034 -2.097 0.696", "H 0.314 -1.758 2.979", "H 0.523 -3.235 0.628", "H -1.690 -2.349 0.161", "H -1.418 -4.131 1.743", "H -3.254 1.418 -0.419", "H -2.297 0.727 0.568", "H -0.461 -0.044 1.530", "H -1.903 2.905 -1.120", "H -2.693 2.670 -2.432", "H -1.315 -1.479 3.053"], "saddle 4": ["O 1.866 0.536 0.350", "Si 0.580 -0.062 -0.548", "N 0.221 -1.448 0.747", "Si -1.448 -2.000 0.900", "O -0.936 0.587 -0.166", "Si -1.968 1.540 -1.026", "N 0.765 -1.206 -1.836", "Si 1.079 -0.843 -3.495", "F 0.842 1.209 -1.711", "O 1.159 -0.376 2.815", "O -0.716 1.517 2.672", "O 1.218 3.120 1.317", "H 0.848 -2.245 0.592", "H 0.622 -1.005 1.823", "H -2.138 -2.077 -0.409", "H -1.422 -3.366 1.485", "H -2.194 -1.114 1.817", "H -2.136 1.039 -2.411", "H -1.515 2.952 -1.064", "H -3.278 1.484 -0.331", "H 0.677 -2.197 -1.621", "H 0.012 -0.041 -4.149", "H 2.369 -0.143 -3.726", "H 1.151 -2.148 -4.210", "H -0.035 0.821 2.892", "H 1.420 -1.020 3.487", "H -1.027 1.232 1.794", "H 1.906 0.196 1.273", "H 0.512 2.734 1.879", "H 1.565 2.325 0.860"], "intermediate 3": ["O 1.753 0.432 0.286", "Si 0.530 -0.153 -0.668", "N 0.118 -1.585 0.702", "Si -1.600 -2.040 0.857", "O -0.996 0.439 -0.318", "Si -2.022 1.522 -1.001", "N 0.740 -1.370 -1.878", "Si 1.018 -1.090 -3.561", "F 0.808 1.062 -1.861", "O 1.223 -0.148 2.737", "O -0.035 2.059 3.202", "O 1.249 3.128 0.959", "H 0.711 -2.408 0.547", "H 0.467 -1.184 1.620", "H -2.224 -2.153 -0.477", "H -1.652 -3.369 1.517", "H -2.288 -1.054 1.711", "H -2.266 1.204 -2.431", "H -1.510 2.909 -0.895", "H -3.307 1.428 -0.265", "H 0.671 -2.351 -1.618", "H -0.069 -0.325 -4.224", "H 2.298 -0.393 -3.850", "H 1.083 -2.429 -4.208", "H 0.455 1.169 3.080", "H 1.879 -0.483 3.363", "H -0.969 1.859 3.045", "H 1.687 0.195 1.277", "H 0.742 2.869 1.764", "H 1.505 2.257 0.586"]}, "run_times": ["search by a learned potential (OrbMol-v2) plus a model of solvation (30 atoms): 789 s on 32 vCPUs (AMD EPYC).", "convergence of saddles, with the descents to their ends, by B3LYP-D4 in C-PCM water, in PySCF, 7 runs (30 atoms): 429 to 2,474 s each on 16 vCPUs (AMD EPYC, Intel Xeon).", "relaxation of the lowest candidates by B3LYP-D4 in C-PCM water, in PySCF, 5 runs (30 atoms): 258 to 716 s each on 16 vCPUs (AMD EPYC, Intel Xeon).", "vibrations by B3LYP-D4 in C-PCM water, in PySCF, 9 runs (30 atoms): 607 to 888 s each on 32 vCPUs (AMD EPYC, Intel Xeon).", "def2-TZVPD single points in PySCF, in four functionals in SMD water, and in ωB97M-V also in C-PCM and a vacuum, 11 runs (30 atoms): 516 to 944 s each on 8 vCPUs (AMD EPYC, Intel Xeon).", "search by a learned potential (OrbMol-v2) plus a model of solvation, 3 runs (10 to 20 atoms): 118 to 269 s each on 16 vCPUs (AMD EPYC, Intel Xeon).", "relaxation of the lowest candidates by B3LYP-D4 in C-PCM water, in PySCF (20 atoms): 255 s on 8 vCPUs (Intel Xeon).", "vibrations by B3LYP-D4 in C-PCM water, in PySCF, 2 runs (15 to 20 atoms): 201 to 257 s each on 16 vCPUs (AMD EPYC).", "relaxation of the lowest candidates by B3LYP-D4 in C-PCM water, in PySCF, 4 runs (2 to 15 atoms): 12 to 194 s each on 4 vCPUs (AMD EPYC, Intel Xeon).", "vibrations by B3LYP-D4 in C-PCM water, in PySCF, 3 runs (2 to 10 atoms): 7 to 75 s each on 4 vCPUs (AMD EPYC, Intel Xeon).", "search by a learned potential (OrbMol-v2) plus a model of solvation, 2 runs (2 to 7 atoms): 11 to 22 s each on 4 vCPUs (AMD EPYC).", "def2-TZVPD single points in PySCF, in four functionals in SMD water, and in ωB97M-V also in C-PCM and a vacuum, 5 runs (2 to 20 atoms): 11 to 310 s each on 4 vCPUs (AMD EPYC, Intel Xeon)."]}